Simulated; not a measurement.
{"formula": "Hf2RhAu3", "space_group": "P4mm", "property": "phonon-limited electrical resistivity", "method": {"name": "Harmonic phonons and their coupling to the electrons by linear response in r²SCAN, without spin–orbit coupling, and then the Boltzmann equation, whose result our own script scales to the converged plasma energy", "program": "dft", "known_error": "In our tests it gave 0.35 to 1.6 times the measured resistivities of 37 compounds, and typically 0.85 times."}, "notes": ["Its metals are perfectly ordered here, and a real alloy of them may not be. The resistivity is the ordered model's. Scattering by disorder is left out, and can far outweigh the phonons', so the disordered alloy's may be many times higher.", "The mesh of phonons stands for a supercell 13 Å wide. The electrons' smearing of 0.4 eV, with which the phonons were calculated, can hide a weak charge-density wave. For the sums over the Fermi surface, the phonons and their coupling were interpolated onto a much denser mesh.", "The resistivity that is given without an axis is the inverse of the conductivity's mean over directions, the mean free path is a mean too, and the plasma energy a root mean square.", "Spin–orbit coupling is left out, which may matter with Au.", "In our tests on 20 superconductors, λ in r²SCAN was typically 1.5 times the value inferred from experiment."], "caution": "Some of these results are doubtful; see the notes after them.", "values": {"resistivity_300K_microohm_cm": 47, "resistivity_by_axis_300K_microohm_cm": {"a": 35, "c": 130}, "resistivity_rise_300K_percent_per_K": 0.34, "resistivity_77K_microohm_cm": 10, "resistivity_of_8nm_wire_along_best_of_three_axes_300K_microohm_cm": 49, "current_weighted_mean_free_path_300K_nm": 6.2, "drude_lifetime_300K_fs": 9.2, "electronic_thermal_conductivity_by_wiedemann_franz_300K_W_per_m_K": 16, "plasma_energy_eV": 3.4, "plasma_energy_by_axis_eV": {"a": 3.9, "c": 1.9}, "root_mean_square_fermi_speed_1e6_m_per_s": 0.42, "states_of_both_spins_at_fermi_level_per_eV_per_atom": 0.44, "electron_phonon_coupling_lambda": 0.6, "transport_electron_phonon_coupling": 0.56, "phonon_energy_below_which_half_of_the_transport_coupling_lies_meV": 7.8, "phonon_energy_below_which_half_of_the_resistivity_at_77K_lies_meV": 6.8}, "structure": {"cell": {"a": 3.504, "c": 8.684}, "sites": [["Hf", "1a", 0, 0, 0], ["Hf", "1b", 0.5, 0.5, 0.4803], ["Rh", "1a", 0, 0, 0.331], ["Au", "1a", 0, 0, 0.6572], ["Au", "1b", 0.5, 0.5, 0.1583], ["Au", "1b", 0.5, 0.5, 0.8291]], "relaxed_in": "r²SCAN", "starting_structure": "a calculated one from the Open Quantum Materials Database"}, "ground_state": {"method": "r²SCAN", "program": "dft", "energy_above_hull_meV_per_atom": 0, "magnetic_order": "none"}, "notes_on_the_results": {"notes": ["In μΩ cm, the resistivity is 1207 times the transport coupling, λ_tr, over the square of the plasma energy in eV, times 0.99 for how fully 300 K excites the phonons, and times 0.80 for the rest: the current favours the states that scatter least, and the bands change within kT of the Fermi level. The rise with temperature and the value at 77 K are by Ziman's formula, which at 77 K lay 10 to 80% above the full Boltzmann equation in our tests.", "The wire is a square one along a, the best of three directions at right angles, whose walls scatter every electron diffusely. Wires in other directions may differ: in our two tests on cubic metals, they gave up to 7% more in NiAl, and about twice as much in ReO₃.", "The mean free path isn't scaled to the converged plasma energy, and its convergence with the mesh for the Fermi surface wasn't checked. With an eighth of the points on the mesh for the Fermi surface, the resistivity comes out within 1%, and the wire's differs by under 1%. The full mesh's density of states is within 3% of the converged one. The phonons' own mesh wasn't refined. At q = (0, 0, 0.5), q = (0.5, 0, 0.5) and q = (0.5, 0.5, 0.5) in the reciprocal axes of the cell that is given, where a distortion would double the primitive cell, the phonons are merely interpolated, so an instability there could be missed."]}, "run_times": {"this_property": ["r²SCAN single point, 2 runs (6 atoms): 5 s (100 k-points) and 24 s (784 k-points) on 4 vCPUs.", "r²SCAN relaxation (6 atoms, 384 k-points, 4 steps): 19 s on 4 vCPUs (Intel Xeon 6975P-C).", "r²SCAN DFPT electron–phonon coupling with its ground state, Boltzmann resistivity and Eliashberg equations (6 atoms, 432 k-points, 16-point q-mesh, 8,192-point fine k- and q-mesh): 33 min on 60 vCPUs (Intel Xeon).", "Together these used 34 vCPU-hours."]}}